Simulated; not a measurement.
{"formula": "Ca2La2In2N", "space_group": "I4_1/amd", "property": "plasma frequency and Fermi velocity", "method": {"name": "r²SCAN", "program": "The DFT code and BoltzTraP2 26.3.1", "known_error": "In our tests on 28 metals, its plasma frequencies missed the measured ones by 13% in the median and were mostly too high, most of all in the magnets Fe and FeSn, at 1.7 and 2.6 times the measured."}, "notes": ["BoltzTraP2 interpolated the bands from 157 irreducible k-points. The sums over the Fermi surface are at 300 K, without spin–orbit coupling. The plasma frequency is Drude's, unscreened. All electrons are taken to have one mean free path λ, which isn't calculated. Correlations that make electrons heavier are left out."], "values": {"plasma_frequency_eV": 2.32, "rms_fermi_velocity_1e5_m_per_s": 3.63, "resistivity_times_mean_free_path_1e-16_ohm_m2": 35.7, "lowest_plasma_frequency_eV": 1.33, "highest_plasma_frequency_eV": 2.68, "resistivity_times_mean_free_path_along_best_axis_1e-16_ohm_m2": 26.1, "resistivity_times_mean_free_path_along_worst_axis_1e-16_ohm_m2": 132}, "structure": {"origin_choice": 2, "cell": {"a": 5.115, "c": 28.145}, "sites": [["Ca", "8e", 0, 0.25, 0.7889], ["La", "8e", 0, 0.25, 0.1269], ["In", "8e", 0, 0.25, 0.2878], ["N", "4a", 0, 0.75, 0.125]], "relaxed_in": "r²SCAN", "starting_structure": "a calculated one, made by putting other elements into a structure from the Materials Project or the Crystallography Open Database and relaxing it with the learned potential PET-OMat"}, "ground_state": {"method": "r²SCAN", "program": "dft", "energy_above_hull_meV_per_atom": 46, "magnetic_order": "none"}, "notes_on_the_results": {"notes": ["The plasma frequency is 2.68 eV in the ab plane and 1.33 along c, with a root mean square of 2.32. On their own k-mesh, these sums have 0.41 states per eV and atom at the Fermi level.", "The resistivity times λ is 26.1 × 10⁻¹⁶ Ω m² in the ab plane and 132 along c, with a harmonic mean of 35.7."]}, "run_times": {"this_property": ["r²SCAN single point with band energies, 5 runs (14 atoms, 128 k-points): from 12 s (bands at 30 k-points) to 65 s (bands at 320 k-points) on 16 vCPUs (AMD EPYC), summing to 3.2 min.", "BoltzTraP2, band interpolation and Boltzmann transport, 3 runs (14 atoms, 9 bands): from 2 s (30 irreducible k-points) to 3 s (157 irreducible k-points) on 4 vCPUs (AMD EPYC), summing to 8 s.", "Together these used 52 vCPU-minutes."]}}